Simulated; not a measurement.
{"formula": "Cu3N", "space_group": "Pm-3m", "property": "the electronic and static permittivities, Born charges and optical vibrations at Γ", "method": {"name": "the dielectric response, starting from the crystal as relaxed in r²SCAN0", "program": "our DFT code", "run_in": "r²SCAN0", "as_run": ["Our DFT code calculated the response to a field and the vibrations at Γ by perturbation theory in r²SCAN0, for the relaxed crystal."], "by_quantity": ["birefringence: r²SCAN0, of the electrons alone, at long wavelengths; in size", "refractive index: r²SCAN0, of the electrons alone, at long wavelengths"], "in_general": "Perturbation theory gives the electronic permittivity and, except in most magnets, the Born charges. Where it can't take the ground state's functional, another stands in. Harmonic vibrations give the ions' part. Against measurements, r²SCAN's electronic permittivity was typically 5% off (HSE06's 2%), at worst 31% high or 66% low, and the top frequency 3%. Across 120 crystals, r²SCAN's static permittivity was typically 4% off below 20, and 21% above. Our DFT code gives the electrons' response and force constants. A repeat uses VASP. Our own scripts take slopes where runs give only forces or Berry phases, impose symmetry and sum rules, find the modes, and apply Gonze and Lee's formulas."}, "notes": ["Our DFT code calculated the response to a field and the vibrations at Γ by perturbation theory in r²SCAN0, for the relaxed crystal."], "values": {"electronic_permittivity": 7.57, "static_permittivity": 7.9, "refractive_index": 2.751, "birefringence": 0, "lowest_optical_vibration_at_Γ_in_cm⁻¹": 108, "highest_vibration_at_Γ_without_the_longitudinal_shift_in_cm⁻¹": 684, "highest_vibration_at_Γ_with_the_longitudinal_shift_in_cm⁻¹": 699}, "structure": {"cell": {"a": 3.797}, "sites": [["Cu", "3c", 0, 0.5, 0.5], ["N", "1b", 0.5, 0.5, 0.5]], "relaxed_in": "r²SCAN0", "starting_structure": "a measured one from the Crystallography Open Database"}, "notes_on_the_results": {"notes": ["Electronic permittivity ε∞, with the ions held: 7.57. Well below the gap and above the vibrations, the mean gives a refractive index of 2.751.", "Born charges in e, as means over directions: Cu +0.48 (principal values +0.02, +0.02 and +1.42), N −1.45.", "Static permittivity, with the ions free and the cell held: 7.92. Of the 0.35 that the ions add to the mean, 0.35 comes from the vibration at 684 cm⁻¹ (kinetic energy 84% N and 16% Cu). The polar vibrations' mean frequency, weighted by what each adds and taken over inverse squares, is 684 cm⁻¹. That leaves out those under 684 cm⁻¹, which together add under 0.01.", "Optical vibrations at Γ, without the longitudinal shift, in cm⁻¹: 108 (×3), 181* (×3), 684* (×3). Those marked * are infrared-active. The lowest one's kinetic energy is 100% Cu, and the highest one's 84% N and 16% Cu. With the field that a long polar wave brings, the highest frequency in any direction is 699 cm⁻¹."]}, "run_times": {"this_calculation": ["Our DFT code, r²SCAN0 DFPT Γ-point phonons with their ground state (4 atoms, 500 k-points): 3.0 min on 16 vCPUs (AMD EPYC).", "Our DFT code, r²SCAN0 single point (4 atoms, 128 k-points): 5 s on 16 vCPUs (AMD EPYC).", "Our DFT code, r²SCAN0 DFPT permittivity and Born charges with their ground state (4 atoms, 128 k-points): 24 s on 16 vCPUs (Intel Xeon).", "Our DFT code, r²SCAN0 DFPT permittivity and Born charges with their ground state (4 atoms, 9×9×9 k-mesh): 50 s on 32 vCPUs (AMD EPYC).", "Together these used 82 vCPU-minutes."]}}